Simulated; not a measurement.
{"formula": "CaFe2O4", "space_group": "Pnma", "property": "infrared spectrum", "method": {"name": "r²SCAN+U (U = 2.5 eV on Fe), from the harmonic vibrations at Γ and the Born charges, with those charges from Berry phases, and with the electronic permittivity in HSE06", "program": "dft", "known_error": "In our tests of r²SCAN on 200 measured infrared and Raman lines of 41 crystals, half of the frequencies were within 1.6% and nine in ten within 7%, soft ones worst, but no intensity was compared with a measurement; none of those tests was on a magnet."}, "notes": ["In our tests HSE06's electronic permittivity was 5% below the measured one in MnO, and 7 to 25% below PBEsol+U's in four oxides.", "By symmetry, the optical modes are 14Ag + 7B1g + 14B2g + 7B3g, seen in Raman spectra alone; 13B1u + 6B2u + 13B3u, seen in infrared spectra alone; and 7Au, seen in neither.", "Only a few kinds of bond are examined in naming a mode's motion, so it may also stretch others.", "The lines are at their harmonic, transverse frequencies. Stability away from Γ wasn't calculated. Intensities are areas, averaged over directions and for a mole of the formula as it's written. A relative one has the largest as 100, and is null where symmetry forbids the line. Brackets give the direction of the field that is absorbed. Only the main shares of the kinetic energy are given.", "The remaining notes are on the crystal's structure and ground state.", "In our tests on oxides, the gap in r²SCAN with a U missed measured ones by 0.5 eV on average, and was about as often too wide as too narrow.", "r²SCAN+U can choose the wrong magnetic order, or give one to a crystal that really has none."], "values": {"infrared_active_lines": 32, "strongest_line_cm-1": 293, "its_intensity_km_per_mol": 1907, "total_intensity_km_per_mol": 6497, "highest_polar_longitudinal_frequency_cm-1": 663, "lines": [{"frequency_cm-1": 97, "symmetry": "Au", "relative_intensity": null, "raman_active": false, "kinetic_energy": "Fe 84%"}, {"frequency_cm-1": 118, "symmetry": "Au", "relative_intensity": null, "raman_active": false, "kinetic_energy": "Fe 75%, O 18%"}, {"frequency_cm-1": 119, "symmetry": "B1u (∥ c)", "relative_intensity": 0, "raman_active": false, "kinetic_energy": "Fe 51%, Ca 29%, O 20%"}, {"frequency_cm-1": 120, "symmetry": "B1g", "relative_intensity": null, "raman_active": true, "kinetic_energy": "Fe 85%"}, {"frequency_cm-1": 121, "symmetry": "Ag", "relative_intensity": null, "raman_active": true, "kinetic_energy": "Fe 64%, O 20%, Ca 16%"}, {"frequency_cm-1": 124, "symmetry": "B2u (∥ b)", "relative_intensity": 2, "raman_active": false, "kinetic_energy": "Fe 86%"}, {"frequency_cm-1": 124, "symmetry": "B3u (∥ a)", "relative_intensity": 0, "raman_active": false, "kinetic_energy": "Fe 60%, O 28%"}, {"frequency_cm-1": 130, "symmetry": "B3g", "relative_intensity": null, "raman_active": true, "kinetic_energy": "Fe 96%"}, {"frequency_cm-1": 142, "symmetry": "B1g", "relative_intensity": null, "raman_active": true, "kinetic_energy": "Fe 65%, Ca 30%"}, {"frequency_cm-1": 149, "symmetry": "B3u (∥ a)", "relative_intensity": 0, "raman_active": false, "kinetic_energy": "Fe 52%, Ca 26%, O 22%"}, {"frequency_cm-1": 152, "symmetry": "B3g", "relative_intensity": null, "raman_active": true, "kinetic_energy": "Fe 84%"}, {"frequency_cm-1": 161, "symmetry": "Au", "relative_intensity": null, "raman_active": false, "kinetic_energy": "Ca 77%, Fe 17%"}, {"frequency_cm-1": 164, "symmetry": "B3g", "relative_intensity": null, "raman_active": true, "kinetic_energy": "Ca 86%"}, {"frequency_cm-1": 166, "symmetry": "B2g", "relative_intensity": null, "raman_active": true, "kinetic_energy": "Fe 62%, Ca 27%"}, {"frequency_cm-1": 169, "symmetry": "B2u (∥ b)", "relative_intensity": 4, "raman_active": false, "kinetic_energy": "Ca 56%, Fe 39%"}, {"frequency_cm-1": 172, "symmetry": "B1u (∥ c)", "relative_intensity": 0, "raman_active": false, "kinetic_energy": "Fe 72%, O 16%"}, {"frequency_cm-1": 173, "symmetry": "B1g", "relative_intensity": null, "raman_active": true, "kinetic_energy": "Ca 58%, Fe 37%"}, {"frequency_cm-1": 179, "symmetry": "Ag", "relative_intensity": null, "raman_active": true, "kinetic_energy": "Ca 65%, Fe 26%"}, {"frequency_cm-1": 187, "symmetry": "B2g", "relative_intensity": null, "raman_active": true, "kinetic_energy": "Fe 68%, Ca 19%"}, {"frequency_cm-1": 206, "symmetry": "Ag", "relative_intensity": null, "raman_active": true, "kinetic_energy": "Ca 47%, Fe 46%"}, {"frequency_cm-1": 219, "symmetry": "B2g", "relative_intensity": null, "raman_active": true, "kinetic_energy": "O 47%, Ca 45%"}, {"frequency_cm-1": 221, "symmetry": "B3u (∥ a)", "relative_intensity": 0, "raman_active": false, "kinetic_energy": "Fe 51%, Ca 25%, O 24%"}, {"frequency_cm-1": 226, "symmetry": "B1u (∥ c)", "relative_intensity": 3, "raman_active": false, "kinetic_energy": "Fe 68%, O 26%"}, {"frequency_cm-1": 253, "symmetry": "B3u (∥ a)", "relative_intensity": 34, "raman_active": false, "kinetic_energy": "O 46%, Ca 35%, Fe 19%"}, {"frequency_cm-1": 254, "symmetry": "Ag", "relative_intensity": null, "raman_active": true, "kinetic_energy": "O 53%, Fe 39%"}, {"frequency_cm-1": 265, "symmetry": "B1u (∥ c)", "relative_intensity": 18, "raman_active": false, "kinetic_energy": "Ca 61%, O 31%"}, {"frequency_cm-1": 268, "symmetry": "B2g", "relative_intensity": null, "raman_active": true, "kinetic_energy": "O 52%, Fe 43%"}, {"frequency_cm-1": 275, "symmetry": "Ag", "relative_intensity": null, "raman_active": true, "kinetic_energy": "Fe 77%, O 20%"}, {"frequency_cm-1": 287, "symmetry": "B1u (∥ c)", "relative_intensity": 0, "raman_active": false, "kinetic_energy": "O 70%, Ca 18%"}, {"frequency_cm-1": 287, "symmetry": "B2g", "relative_intensity": null, "raman_active": true, "kinetic_energy": "Ca 59%, Fe 23%, O 18%"}, {"frequency_cm-1": 293, "symmetry": "B2u (∥ b)", "relative_intensity": 100, "raman_active": false, "kinetic_energy": "O 75%", "motion": "stretches Fe–O"}, {"frequency_cm-1": 296, "symmetry": "Ag", "relative_intensity": null, "raman_active": true, "kinetic_energy": "O 69%, Ca 20%"}, {"frequency_cm-1": 297, "symmetry": "Au", "relative_intensity": null, "raman_active": false, "kinetic_energy": "O 89%", "motion": "stretches Fe–O"}, {"frequency_cm-1": 301, "symmetry": "B2g", "relative_intensity": null, "raman_active": true, "kinetic_energy": "Fe 56%, Ca 25%, O 19%"}, {"frequency_cm-1": 306, "symmetry": "B1g", "relative_intensity": null, "raman_active": true, "kinetic_energy": "O 91%", "motion": "stretches Fe–O"}, {"frequency_cm-1": 306, "symmetry": "B3u (∥ a)", "relative_intensity": 4, "raman_active": false, "kinetic_energy": "Fe 36%, Ca 32%, O 32%"}, {"frequency_cm-1": 308, "symmetry": "B3u (∥ a)", "relative_intensity": 0, "raman_active": false, "kinetic_energy": "Ca 39%, O 37%, Fe 24%"}, {"frequency_cm-1": 308, "symmetry": "Au", "relative_intensity": null, "raman_active": false, "kinetic_energy": "O 89%", "motion": "stretches Fe–O"}, {"frequency_cm-1": 315, "symmetry": "B1u (∥ c)", "relative_intensity": 0, "raman_active": false, "kinetic_energy": "Ca 47%, O 33%, Fe 19%"}, {"frequency_cm-1": 315, "symmetry": "B3g", "relative_intensity": null, "raman_active": true, "kinetic_energy": "O 95%", "motion": "stretches Fe–O"}, {"frequency_cm-1": 319, "symmetry": "B2u (∥ b)", "relative_intensity": 3, "raman_active": false, "kinetic_energy": "O 95%", "motion": "stretches Fe–O"}, {"frequency_cm-1": 329, "symmetry": "B2g", "relative_intensity": null, "raman_active": true, "kinetic_energy": "Fe 81%"}, {"frequency_cm-1": 336, "symmetry": "B1u (∥ c)", "relative_intensity": 60, "raman_active": false, "kinetic_energy": "O 62%, Fe 36%", "motion": "stretches Fe–O"}, {"frequency_cm-1": 345, "symmetry": "B3u (∥ a)", "relative_intensity": 0, "raman_active": false, "kinetic_energy": "O 62%, Fe 33%"}, {"frequency_cm-1": 346, "symmetry": "B2u (∥ b)", "relative_intensity": 16, "raman_active": false, "kinetic_energy": "O 94%", "motion": "stretches Fe–O"}, {"frequency_cm-1": 346, "symmetry": "Ag", "relative_intensity": null, "raman_active": true, "kinetic_energy": "Fe 52%, O 25%, Ca 23%"}, {"frequency_cm-1": 351, "symmetry": "Au", "relative_intensity": null, "raman_active": false, "kinetic_energy": "O 90%", "motion": "stretches Fe–O"}, {"frequency_cm-1": 368, "symmetry": "B3u (∥ a)", "relative_intensity": 41, "raman_active": false, "kinetic_energy": "O 85%", "motion": "stretches Fe–O"}, {"frequency_cm-1": 368, "symmetry": "B3g", "relative_intensity": null, "raman_active": true, "kinetic_energy": "O 96%", "motion": "stretches Fe–O"}, {"frequency_cm-1": 373, "symmetry": "B1u (∥ c)", "relative_intensity": 12, "raman_active": false, "kinetic_energy": "O 65%, Fe 32%", "motion": "stretches Fe–O"}, {"frequency_cm-1": 377, "symmetry": "Ag", "relative_intensity": null, "raman_active": true, "kinetic_energy": "O 63%, Fe 30%", "motion": "stretches Fe–O"}, {"frequency_cm-1": 378, "symmetry": "B2g", "relative_intensity": null, "raman_active": true, "kinetic_energy": "O 94%", "motion": "stretches Fe–O"}, {"frequency_cm-1": 380, "symmetry": "B1g", "relative_intensity": null, "raman_active": true, "kinetic_energy": "O 95%", "motion": "stretches Fe–O"}, {"frequency_cm-1": 390, "symmetry": "Ag", "relative_intensity": null, "raman_active": true, "kinetic_energy": "O 89%", "motion": "stretches Fe–O"}, {"frequency_cm-1": 390, "symmetry": "B1g", "relative_intensity": null, "raman_active": true, "kinetic_energy": "O 99%", "motion": "stretches Fe–O"}, {"frequency_cm-1": 398, "symmetry": "B3g", "relative_intensity": null, "raman_active": true, "kinetic_energy": "O 95%", "motion": "stretches Fe–O"}, {"frequency_cm-1": 398, "symmetry": "Au", "relative_intensity": null, "raman_active": false, "kinetic_energy": "O 97%", "motion": "stretches Fe–O"}, {"frequency_cm-1": 402, "symmetry": "B2u (∥ b)", "relative_intensity": 2, "raman_active": false, "kinetic_energy": "O 97%", "motion": "stretches Fe–O"}, {"frequency_cm-1": 410, "symmetry": "B2g", "relative_intensity": null, "raman_active": true, "kinetic_energy": "O 86%", "motion": "stretches Fe–O"}, {"frequency_cm-1": 411, "symmetry": "B3u (∥ a)", "relative_intensity": 15, "raman_active": false, "kinetic_energy": "O 75%, Fe 24%", "motion": "stretches Fe–O"}, {"frequency_cm-1": 412, "symmetry": "B3g", "relative_intensity": null, "raman_active": true, "kinetic_energy": "O 97%", "motion": "stretches Fe–O"}, {"frequency_cm-1": 416, "symmetry": "B1g", "relative_intensity": null, "raman_active": true, "kinetic_energy": "O 96%", "motion": "stretches Fe–O"}, {"frequency_cm-1": 435, "symmetry": "B1u (∥ c)", "relative_intensity": 3, "raman_active": false, "kinetic_energy": "O 85%", "motion": "stretches Fe–O"}, {"frequency_cm-1": 438, "symmetry": "Ag", "relative_intensity": null, "raman_active": true, "kinetic_energy": "O 64%, Fe 31%", "motion": "stretches Fe–O"}, {"frequency_cm-1": 450, "symmetry": "B1u (∥ c)", "relative_intensity": 15, "raman_active": false, "kinetic_energy": "O 96%", "motion": "stretches Fe–O"}, {"frequency_cm-1": 451, "symmetry": "B2g", "relative_intensity": null, "raman_active": true, "kinetic_energy": "O 82%, Fe 17%"}, {"frequency_cm-1": 455, "symmetry": "Ag", "relative_intensity": null, "raman_active": true, "kinetic_energy": "O 91%", "motion": "stretches Fe–O"}, {"frequency_cm-1": 469, "symmetry": "B3u (∥ a)", "relative_intensity": 4, "raman_active": false, "kinetic_energy": "O 98%", "motion": "stretches Fe–O"}, {"frequency_cm-1": 513, "symmetry": "B2g", "relative_intensity": null, "raman_active": true, "kinetic_energy": "O 94%", "motion": "stretches Fe–O"}, {"frequency_cm-1": 521, "symmetry": "Ag", "relative_intensity": null, "raman_active": true, "kinetic_energy": "O 97%", "motion": "stretches Fe–O"}, {"frequency_cm-1": 536, "symmetry": "B3u (∥ a)", "relative_intensity": 0, "raman_active": false, "kinetic_energy": "O 84%, Fe 15%", "motion": "stretches Fe–O"}, {"frequency_cm-1": 552, "symmetry": "B1u (∥ c)", "relative_intensity": 2, "raman_active": false, "kinetic_energy": "O 84%, Fe 16%"}, {"frequency_cm-1": 578, "symmetry": "Ag", "relative_intensity": null, "raman_active": true, "kinetic_energy": "O 99%"}, {"frequency_cm-1": 584, "symmetry": "B2g", "relative_intensity": null, "raman_active": true, "kinetic_energy": "O 89%", "motion": "stretches Fe–O"}, {"frequency_cm-1": 585, "symmetry": "B1u (∥ c)", "relative_intensity": 0, "raman_active": false, "kinetic_energy": "O 89%", "motion": "stretches Fe–O"}, {"frequency_cm-1": 598, "symmetry": "B2g", "relative_intensity": null, "raman_active": true, "kinetic_energy": "O 90%", "motion": "stretches Fe–O"}, {"frequency_cm-1": 613, "symmetry": "B3u (∥ a)", "relative_intensity": 0, "raman_active": false, "kinetic_energy": "O 79%, Fe 18%", "motion": "stretches Fe–O"}, {"frequency_cm-1": 625, "symmetry": "B3u (∥ a)", "relative_intensity": 0, "raman_active": false, "kinetic_energy": "O 98%", "motion": "stretches Fe–O"}, {"frequency_cm-1": 629, "symmetry": "B1u (∥ c)", "relative_intensity": 1, "raman_active": false, "kinetic_energy": "O 93%", "motion": "stretches Fe–O"}, {"frequency_cm-1": 640, "symmetry": "Ag", "relative_intensity": null, "raman_active": true, "kinetic_energy": "O 94%", "motion": "stretches Fe–O"}, {"frequency_cm-1": 646, "symmetry": "B2g", "relative_intensity": null, "raman_active": true, "kinetic_energy": "O 90%", "motion": "stretches Fe–O"}]}, "structure": {"cell": {"a": 9.228, "b": 3.021, "c": 10.714}, "sites": [["Ca", "4c", 0.2437, 0.25, 0.1545], ["Fe", "4c", 0.0664, 0.25, 0.3877], ["Fe", "4c", 0.082, 0.25, 0.895], ["O", "4c", 0.0822, 0.25, 0.5737], ["O", "4c", 0.2927, 0.25, 0.8367], ["O", "4c", 0.3803, 0.25, 0.5244], ["O", "4c", 0.4759, 0.25, 0.2825]], "relaxed_in": "r²SCAN+U (U = 2.5 eV on Fe)", "starting_structure": "a calculated one from the Materials Project"}, "ground_state": {"method": "r²SCAN+U", "program": "dft", "energy_above_hull_meV_per_atom": 0, "magnetic_order": "ferrimagnetic"}, "notes_on_the_results": {"notes": ["The Born charges, as means over directions and each element's atoms, are 2.53 for Ca, 3.67 for Fe and −2.47 for O. A line's dipole needn't follow from the mean Born charges, since their principal values run from 2.94 to 4.21 for Fe and from −3.20 to −1.68 for O.", "The remaining notes are on the crystal's structure and ground state.", "Its opposed Fe moments are equal, as in an antiferromagnet, and it counts as ferrimagnetic only because no symmetry relates their sites."]}, "run_times": {"this_property": ["r²SCAN+U finite-difference Γ-point phonons with their ground state (28 atoms, 60 k-points, spin-polarised): 8.2 min on 16 vCPUs (AMD EPYC).", "r²SCAN+U single point with Berry-phase polarisation, 29 runs (28 atoms, 120 k-points, spin-polarised): 23 to 72 s each on 16 vCPUs, summing to 23 min.", "HSE06 single point (28 atoms, 20 k-points, spin-polarised): 54 s on 16 vCPUs (AMD EPYC).", "HSE06 DFPT permittivity and Born charges with their ground state (28 atoms, 20 k-points, further k-points of its own for the field's response, spin-polarised): 10 min on 32 vCPUs (AMD EPYC).", "Together these used 14 vCPU-hours."]}}